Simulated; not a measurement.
{"formula": "AlIrO4", "space_group": "Cmmm", "property": "optical response and colour of a metal", "method": {"name": "r²SCAN", "program": "dft", "known_error": "In our tests on 21 metals, its reflectance near 633 nm missed the measured one by 4 percentage points in the median, but by 19 to 28 in copper, TiN and AuAl₂, and in an earlier test by 38 in VN."}, "notes": ["The spectrum is that of independent particles, without local fields or spin–orbit coupling. The free electrons' damping isn't calculated, but taken as 0.1 eV. The transitions between bands are smeared by 0.1 eV, and their lifetimes, which would smooth peaks and dips, are left out.", "A reflectance is a flat surface's at normal incidence, and the colour is that of its mirror reflection in daylight. They and ε are means over polarisations. The film is free-standing and has that mean ε, and the sunlight is AM1.5G. The sphere is far smaller than the wavelength, and a value for a range is a mean over photon energy. The dip is the lowest clear local minimum from 390 to 750 nm, and its place is only rough.", "These are the figures of the magnetic order that is given, and can change much with that order. The plasma energy and colour can be far off if the moments are false.", "The remaining notes are on the crystal's structure and ground state.", "The ground state's two gaps alone don't show whether spin–orbit coupling has inverted the bands.", "Without a U, r²SCAN can turn an insulating oxide or halide with moments into a metal.", "The magnetic orders were compared without spin–orbit coupling, which is strong on Ir, and can change which is lowest.", "r²SCAN can give a metal moments that are too large, or that the real one lacks, and can choose the wrong order."], "caution": "Some of these results are doubtful; see the notes after them.", "values": {"unscreened_plasma_energy_of_free_electrons_eV": null, "polarisation_of_plasmon_and_onset": "none, as they are those of the mean ε", "lowest_plasmon_eV": null, "interband_onset_eV": null, "reflectance_percent": {"450 nm": 27, "550 nm": 24, "633 nm": 20, "650 nm": 19}, "permittivity_at_633_nm": {"ε1": 6.2, "ε2": 2.5}, "dip_in_reflectance": {"wavelength_nm": 700, "reflectance_percent": 17}, "interband_ε2": {"0.5 eV": 8.6, "0.75 eV": 8.2, "1 eV": 12, "1.25 eV": 14, "1.5 eV": 5.8, "2 eV": 3.0, "3 eV": 4.1, "5 eV": 1.8}, "colour_CIELAB": {"L*": 57, "a*": -5, "b*": -5, "C*": 7}, "sunlight_absorbed_by_an_opaque_piece_percent": 70, "daylight_through_a_10_nm_film_percent": 60, "width_of_hyperbolic_range_eV": 0.0, "absorption_of_a_small_sphere_in_water_um2_per_um3": {"400 to 700 nm": 15, "700 to 1350 nm": 10}, "mean_interband_ε2_from_800_to_2500_nm": 10}, "structure": {"cell": {"a": 6.226, "b": 6.291, "c": 3.018}, "sites": [["Al", "2a", 0, 0, 0], ["Ir", "2c", 0.5, 0, 0.5], ["O", "4h", 0.1907, 0, 0.5], ["O", "4i", 0, 0.3019, 0]], "relaxed_in": "r²SCAN", "starting_structure": "a calculated one, made by putting other elements into a structure from the Materials Project or the Crystallography Open Database and relaxing it with the learned potential PET-OMat"}, "ground_state": {"method": "r²SCAN", "program": "dft", "energy_above_hull_meV_per_atom": 41, "magnetic_order": "antiferromagnetic"}, "notes_on_the_results": {"notes": ["In this method it is a semimetal, whose few free carriers depend on how the Fermi level is smeared. Their plasma energy comes out about 0.4 eV (0.3 along a, 0.5 along b and 0.3 along c), which is too rough to count as a value, and the plasmon gets none either.", "Up to 8 eV, the mean ε₂ of the transitions between bands has local peaks of 17 at 1.2 eV, 7.1 at 2.6 eV, 2.7 at 4.1 eV and 5.4 at 5.8 eV. It is already over 1 at 0.3 eV, the lowest energy that is looked at, so no onset is given.", "At 633 nm, by axis, ε is 10 + 4.5i along a, 5.9 + 0.69i along b and 2.4 + 2.3i along c. Depending on the polarisation, it reflects 30% along a, 18% along b and 12% along c, a contrast of 18 points.", "Between 0.5 and 5 eV, a small sphere of it in water absorbs with its most prominent peak at 3.00 eV, where its cross-section for each volume is 30 μm² per μm³ and ε is 0.28 + 5.3i for the polarisation that absorbs most. The sphere's plasmon needs ε₁ near −3.5 and a small ε₂.", "From 1.19 eV to 1.74 eV, ε₁ is negative for one polarisation and positive for another, and that is the widest of several such stretches. But to count as hyperbolic it has to be larger in size than ε₂ in both, and no such range is 0.05 eV wide. Within that stretch it comes nearest at 1.58 eV, where ε is 2.9 + 5.3i along a, 1.6 + 1.8i along b and −3.8 + 4.3i along c.", "The remaining notes are on the crystal's structure and ground state.", "The crystal lies 41 meV per atom above another structure of this formula, one from Alexandria in space group I4_1md.", "By the formula's charges, its Ir has four 5d electrons, and in an octahedron spin–orbit coupling usually leaves such an ion with no moment (J = 0). So the real crystal may well have no moments on Ir, and no order of them. In our tests K₂OsBr₆ and Ba₂YIrO₆ kept their moments even with the coupling, though both are really non-magnetic (Warzanowski et al., doi:10.1103/PhysRevB.108.125120, 2023; and Hammerath et al., arXiv:1707.06027, 2017)."]}, "run_times": {"this_property": ["r²SCAN single point with independent-particle optics (12 atoms, 720 k-points, 51 empty bands, spin-polarised): 10 min on 16 vCPUs (AMD EPYC)."]}}